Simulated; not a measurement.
{"formula": "ZrCrFe", "space_group": "Amm2", "property": "a calculation that gave no result", "of": {"calculation": "magnetocrystalline anisotropy", "settings": {"functional": "r2SCAN", "self-consistent": false}}, "method": {"name": "magnetocrystalline anisotropy, for the crystal as relaxed in r²SCAN", "program": "dft"}, "notes": ["The remaining notes are on the crystal's structure and ground state.", "r²SCAN puts the magnetic metals Cr, Fe and Co too low in energy beside many of their compounds, so one that has been made can seem unstable, most of all where that element is among its competing phases.", "A non-collinear magnetic order, of which none was calculated, may be lower.", "r²SCAN can give a metal moments that are too large, or that the real one lacks, and can choose the wrong order."], "caution": "The crystal's structure or ground state is in some doubt; see the notes after the results.", "structure": {"cell": {"a": 8.407, "b": 5.024, "c": 8.805}, "sites": [["Zr", "4c", 0.1907, 0, 0], ["Zr", "4c", 0.3176, 0, 0.3329], ["Cr", "4c", 0.2508, 0, 0.6637], ["Cr", "4d", 0, 0.2456, 0.2527], ["Fe", "2a", 0, 0, 0.4996], ["Fe", "2b", 0.5, 0, 0.8344], ["Fe", "4e", 0.5, 0.2466, 0.0811]], "relaxed_in": "r²SCAN", "starting_structure": "a calculated one from the Alexandria database"}, "ground_state": {"method": "r²SCAN", "program": "dft", "energy_above_hull_meV_per_atom": 119, "magnetic_order": "ferrimagnetic", "kind_of_order_is_decided_in_this_method": false}, "notes_on_the_results": {"notes": ["The anisotropy is not settled, since the spins' response to spin–orbit coupling comes out unstable. An unstable response may be the method's fault, or the calculated collinear order may be no minimum.", "The remaining notes are on the crystal's structure and ground state.", "The magnetic order is undecided, since the lowest states are too close to rank with confidence.", "In its magnetic order, a distortion strains the crystal by up to 2.1% and shifts atoms by up to 0.06 Å, which is averaged out in the structure that is given."]}, "run_times": {"this_calculation": ["r²SCAN single point with force-theorem magnetic anisotropy, stopped by an error, 3 runs (12 atoms, 224 k-points, spin-polarised): 3.0 to 11 min each on 16 vCPUs (Intel Xeon), summing to 20 min."]}}